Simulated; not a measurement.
{"formula": "Na3Bi2Cl9", "space_group": "P321", "property": "relaxed structure and formation energy", "method": {"name": "r²SCAN+rVV10", "program": "dft"}, "notes": ["A learned potential took the relaxation's first steps, and DFT finished it. No distortion of lower symmetry was looked for, except any that an order of spins or orbitals brings, so the crystal may be unstable against one.", "The values with spin–orbit coupling rest on a further run, with no atom moved. All the others leave it out. In our tests on four compounds of Pb, formation energies lay 0.12 eV per atom below measured enthalpies on average without the coupling, and 0.03 below with it.", "The hull is built from a list of measured and predicted phases of these elements, in the same method. Most of those were relaxed by a learned potential and then loosely by DFT, which in a few left the potential's cell as it was.", "Without spin–orbit coupling, which lowers free atoms of Tl, Pb, Bi and Po, the cohesive energy is too high.", "A label such as Na1 counts that element's sites, in the structure's order.", "The formation energy is relative to bcc Na, rhombohedral Bi and Cl₂ molecules.", "Our list of phases has no other structure of this formula, so none was compared.", "Without spin–orbit coupling, the gap in r²SCAN+rVV10 of a compound of Pb, Bi or Po can be far wider than the real one, as it is in PbTe and Bi₂Te₃.", "With spin–orbit coupling a gap in r²SCAN+rVV10 is usually too narrow, so it needn't be nearer the real one than the gap without."], "values": {"formation_energy_eV_per_atom": -1.55, "energy_above_hull_meV_per_atom": 74, "cohesive_energy_eV_per_atom": 3.0, "band_gap_eV": 3.69, "gap_is_direct": false, "least_direct_gap_eV": 3.84, "density_g_per_cm3": 3.17, "volume_Å3_per_atom": 30.17, "magnetic_order": "none", "formation_energy_with_spin_orbit_eV_per_atom": -1.489, "band_gap_with_spin_orbit_eV": 2.53, "least_direct_gap_with_spin_orbit_eV": 2.64, "dimensions_of_bonding": 3, "is_polar": false, "nearest_neighbours_Å": {"Na–Cl": 2.58, "Bi–Cl": 2.6}, "neighbours": {"Na1": "3 Cl at 2.58 Å [NaCl₃ trigonal plane]", "Na2": "6 Cl (3 at 2.82 and 3 at 3.08 Å) [distorted NaCl₆ trigonal prism]", "Bi": "6 Cl (3 at 2.60 and 3 at 2.83 Å) [BiCl₆ octahedron, angles 86 to 93°]", "Cl1": "1 Na at 2.58 Å and 2 Bi at 2.83 Å", "Cl2": "1 Bi at 2.60 Å and 2 Na at 2.82 and 3.08 Å"}, "shortest_distances_of_other_pairs_Å": {"Na–Bi": 3.76}, "lowest_mixture_of_other_formulas": [{"formula": "NaBiCl4", "space_group": "P-1", "share_of_atoms": 0.857, "formation_energy_eV_per_atom": -1.537, "structure_is_from": "our own calculations"}, {"formula": "NaCl", "space_group": "Fm-3m", "share_of_atoms": 0.143, "formation_energy_eV_per_atom": -2.147, "structure_is_from": "the Materials Project"}], "energy_above_that_mixture_meV_per_atom": 74}, "structure": {"cell": {"a": 7.028, "c": 9.875}, "sites": [["Na", "1a", 0, 0, 0], ["Na", "2d", "1/3", "2/3", 0.4445], ["Bi", "2d", "1/3", "2/3", 0.825], ["Cl", "3e", 0.3666, 0, 0], ["Cl", "6g", 0.0441, 0.6896, 0.6716]], "relaxed_in": "r²SCAN+rVV10", "before_relaxation": {"source": "a guess, made by putting other elements into another crystal's structure, and relaxing or resizing it with learned potentials", "space_group": "P321", "cell": {"a": 7.254, "c": 9.619}, "sites": [["Na", "1a", 0, 0, 0], ["Na", "2d", "1/3", "2/3", 0.4337], ["Bi", "2d", "1/3", "2/3", 0.8309], ["Cl", "3e", 0.3583, 0, 0], ["Cl", "6g", 0.0503, 0.683, 0.6733]]}}, "notes_on_the_results": {"notes": ["Through its 3 Cl, Na1 shares corners with 6 Bi. Through its 6 Cl, Na2 shares a face with 1 Bi, edges with 3 Na, and corners with 3 Bi. Through its 6 Cl, Bi shares a face with 1 Na, and corners with 6 Na and 3 Bi (Bi–Cl–Bi 141°).", "No moments survive from a start with parallel spins.", "The band gap is indirect, from Γ to a point near k = (0, 0, 0.39). At their nearest, the two edges' k-points lie 0.25 Å⁻¹ apart. The least direct gap lies at a point near k = (0, 0, 0.17). Here k is in the reciprocal axes of the conventional cell."], "on_the_method": {"known_error": "On compounds with a large volume per atom in our tests, it missed measured formation enthalpies by 0.06 eV per atom and volumes by 1.7% on average. Its competing phases and elements may have used any of our builds. Put on one zero, their energies agreed within 0.13 meV per atom in nine of ten, but about one magnetic run in fifty ended in another state."}}, "run_times": {"relaxation_and_ground_state": ["The learned potential PET-MAD, first guess at the structure, which DFT may not use (14 atoms): 19 s on 4 vCPUs (AMD EPYC).", "r²SCAN+rVV10 single point, 3 runs (14 atoms): from 5 s (18 k-points) to 12 s (36 k-points, spin-polarised) on 4 vCPUs (AMD EPYC), summing to 28 s.", "r²SCAN+rVV10 relaxation (14 atoms, 36 k-points, 7 steps): 12 s on 16 vCPUs (Intel Xeon).", "r²SCAN+rVV10 single point with band energies, 2 runs (14 atoms, 36 k-points): 5 s (bands at 22 k-points) and 18 s (bands at 25 k-points) on 16 vCPUs.", "r²SCAN+rVV10 single point with band energies (14 atoms, 36 k-points, bands at 7 k-points): 7 s on 4 vCPUs (AMD EPYC).", "r²SCAN+rVV10+SOC single point with band energies, 2 runs (14 atoms, 18 k-points): 7 s (bands at 11 k-points) and 13 s (with a search for the band edges over many further k-points) on 16 vCPUs.", "Together these used 18 vCPU-minutes."]}}